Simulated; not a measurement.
{"formula": "Ra3Ir2H12", "space_group": "P-3m1", "property": "refractive index and optical absorption", "method": {"name": "r²SCAN with spin–orbit coupling, by independent particles, with the shift that would give HSE06's gap without the coupling, and without excitons, local fields or phonons", "program": "dft", "known_error": "In our tests it missed 15 measured gaps of compounds of Tl, Pb or Bi by 0.4 eV on average, mostly too low, and eight refractive indices were 4% too high."}, "notes": ["Each transition is smeared by 0.1 eV, which limits how well an onset is placed.", "If this gap lies between the filled and the empty d levels of Ir, excitations within that shell can absorb light far below it.", "The onsets share the error of HSE06's gap. In our tests on nine compounds of Pd, Pt or Ir without moments, none an oxide, fluoride or chloride, HSE06 missed the measured gap by 0.3 eV on average, either way.", "The remaining notes are on the crystal's structure and ground state.", "Nearly all the compounds of Ra from which the hull is built are copies of like elements' compounds, so a missing competing phase is likelier than usual.", "The gap in r²SCAN is typically 20 to 30% too narrow, by our tests.", "With spin–orbit coupling a gap in r²SCAN is usually too narrow, so it needn't be nearer the real one than the gap without."], "structure": {"cell": {"a": 5.636, "c": 9.065}, "sites": [["Ra", "1a", 0, 0, 0], ["Ra", "2d", "1/3", "2/3", 0.3584], ["Ir", "2d", "1/3", "2/3", 0.7621], ["H", "6i", 0.1903, 0.8097, 0.6574], ["H", "6i", 0.4692, 0.5308, 0.8721]], "relaxed_in": "r²SCAN", "starting_structure": "a guess, made by putting other elements into another crystal's structure, with its cell estimated from like compounds, by learned potentials and a fit to DFT's volumes"}, "values": {"refractive_index_at_long_wavelengths": 1.98, "electronic_permittivity": 3.92, "refractive_index_at_589_nm": 2.03, "refractive_index_at_589_nm_by_polarisation": {"across c": 2.03, "along c": 2.02}, "birefringence_at_long_wavelengths": 0.014, "birefringence_at_589_nm": 0.014, "abbe_number": 27, "onset_of_direct_absorption_at_1_per_μm_eV": 4.27, "onset_above_band_gap_eV": 0.21, "onset_of_direct_absorption_at_10_per_μm_eV": 5.05, "direct_absorption_at_589_nm_per_μm": 0, "efficiency_of_an_ideal_solar_cell_0.5_μm_thick_by_direct_absorption_percent": 0.0}, "ground_state": {"method": "r²SCAN", "program": "dft", "energy_above_hull_meV_per_atom": 0, "magnetic_order": "none"}, "notes_on_the_results": {"notes": ["Every transition is moved up by 0.88 eV, which without the coupling would make the least direct gap 4.39 eV, as in HSE06. The coupling narrows r²SCAN's least direct gap by 0.32 eV, to 3.19 eV, which the shift makes 4.07 eV. It narrows r²SCAN's band gap by 0.23 eV, and the same change turns the 4.28 eV in HSE06 into 4.06 eV.", "The polarisations' onsets lie close together: their spread, from where one reaches 1 per μm to where all do, is 0.02 eV.", "Up to 11 eV, the mean ε₂, smoothed by 0.1 eV, has peaks of 4.7 at 6.7 eV and 4.9 at 7.9 eV.", "Without the coupling, by the same functional and shift, absorption would reach 1 per μm at 4.47 eV, which is 0.19 eV above its band gap of 4.28 eV; the index at 589 nm would be 2.03; the Abbe number would be 27.7; a film's efficiency would be 0.0%."]}, "run_times": {"this_property": ["r²SCAN single point (17 atoms, 48 k-points): 11 s on 4 vCPUs (Intel Xeon).", "HSE06 single point with band energies (17 atoms, 36 k-points, bands at 4 k-points): 28 s on 16 vCPUs (Intel Xeon).", "r²SCAN+SOC single point with band energies (17 atoms, 48 k-points, with a search for the band edges over many further k-points): 1.9 min on 16 vCPUs (Intel Xeon).", "r²SCAN+SOC single point with independent-particle optics (17 atoms, 75 k-points, 4,800-point k-mesh for the optics, 156 empty bands): 32 min on 32 vCPUs (Intel Xeon).", "r²SCAN single point with independent-particle optics (17 atoms, 75 k-points, 4,800-point k-mesh for the optics, 78 empty bands): 3.6 min on 16 vCPUs (Intel Xeon).", "r²SCAN single point with independent-particle optics (17 atoms, 75 k-points, 78 empty bands, k·p interpolation between the k-points): 6.2 min on 4 vCPUs (Intel Xeon).", "Together these used 19 vCPU-hours."]}}